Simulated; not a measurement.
{"formula": "Zn2GeSiN4", "space_group": "I-4", "property": "Seebeck coefficient against doping and temperature", "of": {"carriers": "holes"}, "method": {"name": "Boltzmann equation at a constant relaxation time, on HSE06's bands with spin–orbit coupling, as our own script fitted them to its levels and r²SCAN's", "program": "The DFT code and BoltzTraP2 26.3.1"}, "notes": ["BoltzTraP2 interpolated the bands from 501 k-points that symmetry leaves distinct, and misses further points near the edges by about 1 meV.", "Each mass is that of one parabolic band with as many holes and the same conductivity or Seebeck coefficient.", "The values without an axis are for grains of all orientations side by side.", "While one sign of carrier conducts, the coefficient depends on how the relaxation time changes with energy, and not on its length. The second set of values has scattering in proportion to the density of states, which in doped crystals missed measurements by more, nearly always falling short, and sometimes had the wrong sign.", "Doping only moves the Fermi level in the static crystal's bands, which is crude at 10²¹ per cm³. Phonon drag and polarons are left out, and whether the crystal can be so doped or so heated isn't calculated.", "The remaining notes are on the crystal's structure and ground state.", "The gap in r²SCAN is typically 20 to 30% too narrow, by our tests."], "caution": "Some of these results are doubtful; see the notes after them.", "values": {"net_doping_per_cm3": [1e+18, 1e+19, 1e+20, 1e+21], "seebeck_coefficient_microvolt_per_K": {"300 K": [742, 544, 350, 178], "600 K": [829, 631, 433, 238], "900 K": [864, 666, 468, 270]}, "seebeck_coefficient_with_scattering_by_density_of_states_microvolt_per_K": {"300 K": [618, 420, 232, 100], "600 K": [756, 558, 362, 182], "900 K": [824, 626, 429, 238]}, "seebeck_coefficient_by_axis_microvolt_per_K": {"a": {"300 K": [741, 543, 350, 176], "600 K": [827, 629, 431, 236], "900 K": [863, 665, 467, 269]}, "c": {"300 K": [742, 544, 352, 184], "600 K": [834, 636, 438, 243], "900 K": [867, 669, 470, 272]}}, "conductivity_over_relaxation_time_1e18_per_ohm_m_s": {"300 K": [0.019, 0.19, 1.9, 18], "600 K": [0.015, 0.15, 1.5, 15], "900 K": [0.012, 0.12, 1.2, 12]}, "conductivity_over_relaxation_time_by_axis_1e18_per_ohm_m_s": {"a": {"300 K": [0.02, 0.2, 2.0, 19], "600 K": [0.016, 0.16, 1.6, 15], "900 K": [0.013, 0.13, 1.3, 13]}, "c": {"300 K": [0.016, 0.16, 1.6, 15], "600 K": [0.014, 0.14, 1.3, 13], "900 K": [0.011, 0.11, 1.1, 11]}}, "fermi_level_below_the_valence_band_top_eV": {"300 K": [-0.14, -0.08, -0.02, 0.05], "600 K": [-0.36, -0.24, -0.12, 0.0], "900 K": [-0.6, -0.43, -0.25, -0.06]}, "conductivity_mass_in_electron_masses": {"300 K": [1.5, 1.5, 1.5, 1.6], "600 K": [1.8, 1.8, 1.8, 1.9], "900 K": [2.3, 2.3, 2.3, 2.3]}, "seebeck_mass_in_electron_masses": {"300 K": [6.8, 6.9, 7.0, 7.9], "600 K": [6.7, 6.7, 6.7, 6.6], "900 K": [5.9, 5.9, 5.9, 5.7]}, "highest_power_factor_over_relaxation_time_1e10_W_per_m_K2_s": {"300 K": 56, "600 K": 83, "900 K": 88}, "doping_at_that_power_factor_per_cm3": {"300 K": 1e+21, "600 K": 1e+21, "900 K": 1e+21}, "seebeck_coefficient_at_that_power_factor_microvolt_per_K": {"300 K": 178, "600 K": 238, "900 K": 270}, "gap_of_these_bands_eV": 4.0}, "structure": {"cell": {"a": 4.496, "c": 8.515}, "sites": [["Zn", "2a", 0, 0, 0], ["Zn", "2c", 0, 0.5, 0.25], ["Ge", "2b", 0, 0, 0.5], ["Si", "2d", 0, 0.5, 0.75], ["N", "8g", 0.2059, 0.2607, 0.6299]], "relaxed_in": "r²SCAN", "starting_structure": "a calculated one from the Open Quantum Materials Database"}, "ground_state": {"method": "r²SCAN", "program": "dft", "energy_above_hull_meV_per_atom": 9, "magnetic_order": "none"}, "notes_on_the_results": {"notes": ["The bands are r²SCAN's, corrected by a fit to HSE06's own levels at 59 k-points. Near the edges the fit misses a point that is left out of it by about 2 meV, on average.", "The bands have a gap of 4.00 eV, against a gap of 3.00 eV in r²SCAN with spin–orbit coupling.", "Within 0.3 eV of their top, the valence bands have maxima at a point near k = (0.59, 0, 0.01) (4 valleys), at Γ (one valley, 0.01 eV lower), at the zone-boundary point k = (0.5, 0.5, 0) (2 valleys, 0.14 eV lower) and at Γ (one valley, shared by 2 bands, 0.16 eV lower). Here k is in the reciprocal axes of the conventional cell. Valleys with a barrier of under 15 meV between them count as one.", "The highest power factor is sought among the dopings of 10¹⁷ to 10²¹ per cm³ that give the coefficient the carriers' own sign, and leave the Fermi level within 0.5 eV of the gap. At 300, 600 and 900 K it is still rising at one of those limits."], "on_the_method": {"known_error": "In our only tests with gaps over 1 eV in r²SCAN, on three oxides and TiCoSb, whose gaps reach 2.2 eV, it fell short of all 14 measured coefficients, typically by a third."}}, "run_times": {"this_property": ["r²SCAN+SOC single point with band energies, 4 runs (8 atoms, 5×5×5 k-mesh): from 11 s (bands at 67 k-points) to 20 s (bands at 190 k-points) on 16 vCPUs (AMD EPYC), summing to 62 s.", "r²SCAN+SOC single point with band energies, 2 runs (8 atoms, 5×5×5 k-mesh): 11 s (bands at 10 k-points) and 17 s (bands at 14 k-points) on 4 vCPUs (AMD EPYC).", "Gaussian-process model of a hybrid's correction to the bands, 3 runs: 2 s each on 4 vCPUs (AMD EPYC), summing to 6 s.", "HSE06+SOC single point with band energies, 2 runs (8 atoms, 75 k-points, light settings): 65 s (bands at 20 k-points) and 67 s (bands at 25 k-points) on 16 vCPUs (AMD EPYC).", "BoltzTraP2, band interpolation and Boltzmann transport (8 atoms, 12 bands, 501 irreducible k-points): 8 s on 4 vCPUs (AMD EPYC).", "BoltzTraP2, band interpolation and search for valleys (8 atoms, 12 bands, 501 irreducible k-points): 5 s on 4 vCPUs (AMD EPYC).", "Together these used 55 vCPU-minutes."]}}